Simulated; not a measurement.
{"formula": "Ca2MnPd9", "space_group": "P4/mmm", "property": "orbital make-up of the electronic states", "method": {"name": "r²SCAN, with Löwdin's projections of the states", "program": "our DFT code", "known_error": "In our tests on 61 crystals, our DFT code and VASP agreed within 0.05 eV on a centre and 1 point on a share nine times in ten, but another choice of orbitals often changes a share by 10 to 60% of itself, and typically moves a centre by 0.1 eV, or by 0.3 for an early metal's d and 0.7 for a metal's p."}, "notes": ["Our DFT code projects the states on free atoms' orbitals, made orthogonal by Löwdin's method, and our own script averages over energy, so counts and shares are approximate.", "A shell's centre is the mean energy of the middle 80% of its filled states, over all its element's atoms, and its marks are the means around their 10% and 90% points. Its count includes its share of the bonds, so a formally empty shell has one too.", "Energies are from the Fermi level, and states are counted down to −12 eV. A shell may have gaps between its marks, so its centre is a mean and needn't be a level. Weight in a distant band can pull a mark far out, and the centre too.", "Densities of states are of both spins, and are converged to about 5%, except beside narrow peaks and in dips. Those at the Fermi level are averaged over about 0.1 eV, so beside a steep edge they take in its tail.", "The rest of the states lies in shells that aren't named, such as most elements' outer s, or in no orbital, as between the atoms. Most metals' empty p shells aren't projected on, so their neighbours' counts and shares take in part of that weight.", "The empty d shell of Ca is projected on for the shares, and not for the counts.", "The d shell of Ca is wide enough to take in part of the neighbours' states, so its weight at the Fermi level can be too high.", "The remaining notes are on the crystal's structure and ground state.", "r²SCAN can give a metal moments that are too large, or that the real one lacks, and can choose the wrong order."], "structure": {"cell": {"a": 4.035, "c": 12.049}, "sites": [["Ca", "2g", 0, 0, 0.3281], ["Mn", "1a", 0, 0, 0], ["Pd", "1c", 0.5, 0.5, 0], ["Pd", "2e", 0, 0.5, 0.5], ["Pd", "2h", 0.5, 0.5, 0.3271], ["Pd", "4i", 0, 0.5, 0.1526]], "relaxed_in": "r²SCAN", "starting_structure": "a calculated one from the Alexandria database"}, "values": {"filled_shells": {"Mn 3d": {"electrons_per_atom": 5.4, "centre_eV": -2.97, "lower_mark_eV": -4.6, "upper_mark_eV": -1.1}, "Pd 4d": {"electrons_per_atom": 9.5, "centre_eV": -2.39, "lower_mark_eV": -4.0, "upper_mark_eV": -0.8}}, "states_at_the_fermi_level_per_eV_per_atom": 0.74, "mean_states_per_eV_per_atom_in_ranges_from_the_fermi_level": {"−1.5 to 0 eV": 1.46, "−0.3 to 0 eV": 0.97, "0 to 0.3 eV": 0.53, "0 to 1.5 eV": 0.29}, "shares_at_the_fermi_level_percent": {"Pd 4d": 77, "Ca 3d": 4, "Mn 3d": 3, "the rest": 16}, "states_at_the_fermi_level_per_eV_per_atom_of_its_element": {"Ca 3d": 0.16, "Mn 3d": 0.24, "Pd 4d": 0.76}}, "ground_state": {"method": "r²SCAN", "program": "our DFT code", "energy_above_hull_meV_per_atom": 44, "magnetic_order": "ferromagnetic"}, "notes_on_the_results": {"notes": ["Within 1.5 eV of the Fermi level the density of states, per eV and atom and averaged over about 0.1 eV, is highest (2.59) at −1.45 eV. Within 1.5 eV of the Fermi level it is lowest (0.13) at the upper end of that range."]}, "run_times": {"this_property": ["Our DFT code, r²SCAN single point with density of states, 2 runs (12 atoms, 243 k-points, 1,536-point k-mesh for the density of states, spin-polarised): 44 to 78 s each on 16 vCPUs.", "Of these, the runs added for the analysis of the shells (methods run: r²SCAN) used 12 vCPU-minutes.", "Of these, the runs added for the analysis of the Fermi level (methods run: r²SCAN) used 21 vCPU-minutes.", "A calculation may also rest on runs that weren't added for it."]}}